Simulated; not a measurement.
{"material": "amorphous SiO₂/largely crystalline HfO₂ with an oxide layer of 75% Rb and 25% U", "family": "dipole layers between amorphous silica and largely crystalline hafnia", "design": {"dopant": "Rb", "codopant": "U", "share": 25}, "added_cations_1e14_per_cm2": {"Rb": 5.44, "U": 1.81}, "method": "Learned potentials made this structure. NEP89 quenched the two films, and PET-MAD relaxed them, and then, with every mass set to 25 u, melted the middle of the stack at 5000 K, held it at 3200 K for 4.5 ps, cooled it to 1400 K in 9 ps and then to 100 K, and relaxed it. r²SCAN at 500 eV (PAW, Γ point, dipole correction) then relaxed it for up to 12 steps, towards 0.12 eV/Å. Atoms tagged 0 stayed where the potentials put them, and those tagged 2 moved as one body. The undoped stacks' and crystalline oxides' values were calculated beforehand in the DFT code, with the same PAW files. A threshold shift is the vacuum step of a blank, which is the same stack with a layer of HfO₂, less this stack's.", "check_against_measurements": "This method missed its check: for six elements, differences between mean shifts were 0.32 V off, where 0.25 was allowed and predicting no change gives 0.44. That supports a large change's direction, and not its size. The other quantities are unchecked. No measured shift was compared for Rb. No measured shift was compared for U.", "limits": "There is no silicon channel, gate metal or fixed charge, and the layer was put at the interface by hand. The potentials have no explicit long-range electrostatics. PET-MAD's energies favour large dipoles more than r²SCAN's do, so it probably exaggerates differences between layers. The slab's free faces can set its gap. The melt's height is fixed by an assumed volume for each oxide, which the added thickness mostly repeats.", "note": "This is one small glass. Its step scatters from glass to glass by 0.6 to 1.2 V, depending on the layer, so only the mean of many is a prediction. A state's shares are as the DFT code divides it among the atoms, and another division would give other shares.", "zero_of_the_shifts": "The blank only adds HfO₂ to HfO₂, which should shift nothing, yet its vacuum step lies 0.26 ± 0.05 V from that of the stack with no layer, for an unknown cause. So the zero of these shifts is unsure by about that much, and those from the blank were mostly more negative than the measured ones.", "threshold_shift_of_all_cells_V": {"mean": -1.321, "standard_error": 0.109, "cells": 113, "mean_from_the_stack_with_no_layer": -1.048}, "r2SCAN": {"vacuum_step_hafnia_less_silica_eV": 0.354, "slab_gap_eV": 2.123, "highest_filled_state_shares": {"O": 0.87, "Si": 0.01, "Hf": 0.02, "U": 0.09, "Rb": 0.01}, "lowest_empty_state_shares": {"O": 0.13, "Si": 0.0, "Hf": 0.01, "U": 0.86, "Rb": 0.0}, "threshold_shift_V": -1.962, "largest_force_left_eV_per_angstrom": 0.474, "dopants": {"Rb": {"effective_coordination_number": 5.94, "oxygen_bond_angstrom": 2.912, "share_of_its_oxygens_on_Si": 0.61, "share_of_its_oxygens_on_Hf": 0.35}, "U": {"effective_coordination_number": 5.56, "oxygen_bond_angstrom": 2.076, "share_of_its_oxygens_on_Si": 0.08, "share_of_its_oxygens_on_Hf": 0.77}}, "Si_O_Si_bridges": 48, "oxygens_on_one_Si": 2, "O_O_bonds": 0}, "structure_from_the_learned_potentials": {"cell_angstrom": [10.5, 10.5, 30.0], "elements": "O O O Si O Si O Si O O O Si Si O Si O Si O O Si O O O Si Si O O O Si Si O Si O Si O Si O Si O Si O O Si O Si O O O O Si O O O O O O O O O O Si O Si O Si O O O O O Si O Hf Hf O Hf O O O O O O Hf O Hf Hf O Hf O Hf O O O O O Hf Hf Hf O O Hf O Hf O O O O Hf Hf O O O Hf O O O Hf O O Hf O O O Hf O O O O O O Hf O Hf O O O Hf O O Hf O O Hf O U O O Rb Rb O O Rb O O O U O Rb Rb Rb O", "tags": "11101001101000111110100100000011100101010110010010110101001111001000111022211212212212111122111211121212112121212212112221222121211121221212122111111111111111111", "positions_angstrom": [[2.658, 5.656, 10.128], [4.801, 1.801, 12.414], [4.581, 0.383, 10.102], [3.048, 6.274, 8.694], [5.594, 6.155, 10.48], [3.704, 4.766, 6.229], [3.866, 1.414, 7.74], [4.569, 0.287, 11.72], [0.414, 9.752, 12.546], [5.513, 8.206, 5.614], [5.838, 4.621, 12.727], [8.765, 9.824, 6.547], [5.03, 0.634, 8.556], [2.208, 0.648, 5.791], [1.938, 9.187, 12.824], [5.833, 9.812, 12.18], [5.659, 7.294, 9.271], [8.409, 9.074, 11.926], [8.566, 1.544, 9.992], [8.962, 6.721, 6.738], [4.432, 6.782, 12.948], [8.94, 5.704, 8.018], [10.147, 10.12, 5.703], [2.918, 6.296, 13.364], [7.987, 1.631, 8.534], [7.657, 6.452, 5.768], [0.04, 3.918, 9.175], [5.44, 9.821, 7.665], [5.764, 9.775, 6.058], [8.961, 4.293, 8.815], [3.253, 10.164, 12.428], [6.89, 8.695, 11.614], [0.902, 1.343, 9.492], [3.611, 1.467, 6.139], [2.461, 5.691, 5.626], [5.676, 6.138, 12.121], [8.666, 0.412, 7.737], [8.626, 2.507, 11.281], [1.766, 6.825, 7.873], [0.974, 10.18, 9.432], [6.324, 6.992, 7.812], [8.276, 4.132, 10.281], [3.065, 4.363, 11.018], [6.371, 1.542, 8.607], [6.106, 6.777, 6.206], [9.054, 1.068, 12.281], [8.414, 3.063, 7.885], [5.112, 5.533, 5.803], [1.955, 9.335, 10.328], [1.471, 6.856, 6.264], [6.512, 8.463, 10.039], [9.966, 9.852, 10.101], [4.819, 0.511, 5.463], [2.734, 4.875, 12.531], [8.879, 8.308, 7.143], [4.56, 3.741, 10.789], [3.632, 4.993, 7.85], [3.628, 3.132, 5.817], [2.011, 7.519, 12.692], [10.223, 2.982, 11.496], [9.595, 10.175, 11.656], [6.808, 7.271, 12.446], [1.202, 9.896, 6.209], [1.726, 8.403, 5.73], [5.616, 3.183, 11.904], [1.096, 9.805, 7.814], [4.09, 7.516, 8.893], [7.354, 10.024, 5.73], [7.114, 2.626, 11.91], [2.125, 3.124, 10.718], [0.658, 2.785, 10.152], [10.402, 6.494, 5.996], [4.212, 9.494, 24.103], [9.468, 9.49, 24.116], [5.358, 0.741, 24.537], [0.517, 7.737, 19.169], [4.362, 4.271, 20.438], [0.432, 2.489, 22.719], [7.206, 9.325, 18.879], [5.684, 5.993, 22.718], [5.354, 4.244, 24.533], [1.802, 7.755, 20.86], [4.208, 5.991, 24.103], [8.214, 2.49, 22.532], [8.534, 9.511, 20.422], [1.55, 0.741, 23.001], [7.078, 4.275, 20.853], [3.133, 5.737, 17.008], [1.839, 0.702, 20.852], [8.478, 5.919, 20.364], [0.435, 9.491, 22.72], [8.21, 5.993, 22.532], [4.669, 9.388, 18.849], [9.633, 4.248, 20.565], [0.868, 0.46, 17.019], [1.544, 7.74, 22.997], [5.702, 4.327, 18.906], [3.259, 2.49, 20.385], [7.075, 7.721, 20.922], [2.918, 0.746, 24.476], [0.58, 0.82, 19.124], [0.112, 7.736, 24.531], [3.227, 6.056, 20.444], [5.354, 7.742, 24.534], [4.536, 6.23, 18.822], [7.061, 0.734, 20.757], [8.172, 0.742, 24.494], [5.845, 7.733, 19.354], [4.209, 2.491, 24.105], [7.06, 6.016, 18.858], [2.957, 5.988, 22.514], [9.937, 9.514, 18.919], [1.546, 4.239, 22.998], [2.963, 9.502, 22.516], [2.03, 6.21, 18.831], [5.69, 9.494, 22.724], [8.477, 2.594, 20.344], [1.914, 2.444, 18.958], [2.915, 4.243, 24.472], [9.466, 2.487, 24.115], [0.429, 5.988, 22.715], [9.945, 5.982, 18.756], [8.169, 7.742, 24.489], [6.8, 4.242, 23.014], [0.111, 4.238, 24.533], [6.34, 0.637, 17.054], [2.962, 2.489, 22.515], [4.385, 7.772, 20.806], [2.915, 7.743, 24.466], [4.608, 2.409, 18.726], [3.263, 9.497, 20.449], [4.739, 4.548, 17.072], [9.464, 5.988, 24.114], [1.518, 4.507, 17.116], [8.168, 4.241, 24.488], [8.218, 9.499, 22.533], [0.682, 4.198, 18.986], [0.116, 0.738, 24.536], [1.993, 9.396, 14.445], [6.804, 0.743, 23.018], [9.575, 0.823, 20.586], [5.688, 2.492, 22.725], [6.799, 7.742, 23.015], [2.706, 5.937, 14.898], [2.198, 9.415, 16.645], [1.972, 9.47, 18.908], [0.727, 8.073, 17.004], [0.054, 7.034, 10.424], [10.085, 5.89, 15.838], [9.563, 7.7, 20.623], [4.401, 0.736, 20.569], [5.303, 8.861, 14.937], [7.103, 2.678, 18.824], [3.467, 7.767, 16.683], [3.612, 0.136, 16.369], [5.862, 0.735, 18.885], [9.914, 2.539, 18.728], [8.864, 10.138, 16.43], [1.243, 1.897, 13.757], [4.879, 2.437, 15.51], [1.844, 4.312, 20.77]]}, "structure_after_r2SCAN": {"cell_angstrom": [10.5, 10.5, 30.0], "elements": "O O O Si O Si O Si O O O Si Si O Si O Si O O Si O O O Si Si O O O Si Si O Si O Si O Si O Si O Si O O Si O Si O O O O Si O O O O O O O O O O Si O Si O Si O O O O O Si O Hf Hf O Hf O O O O O O Hf O Hf Hf O Hf O Hf O O O O O Hf Hf Hf O O Hf O Hf O O O O Hf Hf O O O Hf O O O Hf O O Hf O O O Hf O O O O O O Hf O Hf O O O Hf O O Hf O O Hf O U O O Rb Rb O O Rb O O O U O Rb Rb Rb O", "tags": "11101001101000111110100100000011100101010110010010110101001111001000111022211212212212111122111211121212112121212212112221222121211121221212122111111111111111111", "positions_angstrom": [[2.548, 5.663, 10.083], [4.754, 1.947, 12.377], [4.57, 0.437, 10.077], [3.048, 6.274, 8.694], [5.856, 6.101, 10.326], [3.704, 4.766, 6.229], [3.866, 1.414, 7.74], [4.534, 0.442, 11.705], [0.261, 9.989, 12.359], [5.513, 8.206, 5.614], [5.767, 4.772, 12.742], [8.765, 9.824, 6.547], [5.03, 0.634, 8.556], [2.208, 0.648, 5.791], [1.81, 9.358, 12.318], [5.763, 9.944, 12.19], [5.672, 7.312, 9.252], [8.289, 9.143, 11.853], [8.56, 1.601, 9.986], [8.962, 6.721, 6.738], [4.259, 6.901, 12.23], [8.94, 5.704, 8.018], [10.147, 10.12, 5.703], [2.884, 6.576, 13.029], [7.987, 1.631, 8.534], [7.657, 6.452, 5.768], [0.04, 3.918, 9.175], [5.44, 9.821, 7.665], [5.764, 9.775, 6.058], [8.961, 4.293, 8.815], [3.136, 10.419, 12.213], [6.751, 8.787, 11.612], [0.873, 1.35, 9.516], [3.611, 1.467, 6.139], [2.461, 5.691, 5.626], [5.662, 6.2, 11.956], [8.666, 0.412, 7.737], [8.546, 2.58, 11.278], [1.766, 6.825, 7.873], [0.838, 10.206, 9.425], [6.324, 6.992, 7.812], [8.293, 4.179, 10.278], [2.96, 4.432, 11.051], [6.371, 1.542, 8.607], [6.106, 6.777, 6.206], [8.817, 1.142, 12.25], [8.414, 3.063, 7.885], [5.112, 5.533, 5.803], [1.742, 9.367, 10.471], [1.471, 6.856, 6.264], [6.378, 8.56, 10.033], [9.81, 9.885, 9.986], [4.819, 0.511, 5.463], [2.557, 5.011, 12.517], [8.879, 8.308, 7.143], [4.481, 3.912, 10.823], [3.632, 4.993, 7.85], [3.628, 3.132, 5.817], [1.844, 7.643, 12.353], [10.166, 2.985, 11.509], [9.406, 10.294, 11.551], [6.695, 7.366, 12.438], [1.202, 9.896, 6.209], [1.726, 8.403, 5.73], [5.544, 3.332, 11.935], [1.096, 9.805, 7.814], [4.09, 7.516, 8.893], [7.354, 10.024, 5.73], [7.041, 2.81, 11.855], [2.082, 3.137, 10.764], [0.621, 2.798, 10.186], [10.402, 6.494, 5.996], [4.734, 10.331, 23.596], [9.991, 10.326, 23.608], [5.881, 1.578, 24.03], [1.015, 8.529, 18.71], [4.874, 5.112, 19.923], [0.955, 3.326, 22.212], [7.718, 10.185, 18.343], [6.206, 6.83, 22.211], [5.877, 5.081, 24.025], [2.331, 8.609, 20.356], [4.73, 6.827, 23.595], [8.737, 3.326, 22.025], [9.05, 10.321, 19.92], [2.072, 1.578, 22.494], [7.593, 5.106, 20.325], [3.615, 6.538, 16.601], [2.35, 1.496, 20.315], [8.984, 6.734, 19.865], [0.958, 10.328, 22.213], [8.732, 6.83, 22.024], [5.171, 10.231, 18.318], [10.146, 5.055, 20.112], [1.301, 1.237, 16.447], [2.067, 8.577, 22.49], [6.227, 5.155, 18.4], [3.767, 3.318, 19.891], [7.595, 8.581, 20.406], [3.441, 1.583, 23.969], [1.09, 1.605, 18.57], [0.634, 8.572, 24.023], [3.76, 6.889, 19.963], [5.876, 8.578, 24.027], [5.05, 7.08, 18.338], [7.57, 1.566, 20.257], [8.695, 1.578, 23.987], [6.341, 8.584, 18.867], [4.731, 3.327, 23.598], [7.567, 6.871, 18.349], [3.48, 6.824, 22.006], [10.437, 10.308, 18.424], [2.068, 5.076, 22.491], [3.486, 10.339, 22.008], [2.525, 7.004, 18.386], [6.212, 10.331, 22.216], [9.013, 3.414, 19.851], [2.447, 3.218, 18.433], [3.437, 5.079, 23.964], [9.989, 3.324, 23.608], [0.952, 6.825, 22.208], [10.445, 6.763, 18.307], [8.692, 8.578, 23.981], [7.322, 5.078, 22.507], [0.634, 5.075, 24.026], [6.58, 1.499, 16.544], [3.484, 3.326, 22.007], [4.904, 8.624, 20.311], [3.438, 8.58, 23.959], [5.114, 3.254, 18.264], [3.743, 10.325, 19.911], [5.249, 5.382, 16.6], [9.986, 6.824, 23.607], [2.024, 5.241, 16.709], [8.691, 5.077, 23.981], [8.741, 10.336, 22.025], [1.184, 4.994, 18.541], [0.638, 1.575, 24.028], [1.851, 9.478, 14.017], [7.326, 1.579, 22.51], [10.091, 1.634, 20.062], [6.211, 3.328, 22.217], [7.321, 8.579, 22.508], [3.007, 6.498, 14.582], [2.488, 9.993, 16.004], [2.483, 10.257, 18.321], [1.103, 8.713, 16.584], [-0.197, 6.964, 10.471], [10.51, 6.567, 15.396], [10.072, 8.516, 20.15], [4.911, 1.557, 20.07], [6.053, 9.682, 15.093], [7.631, 3.477, 18.316], [3.938, 8.483, 16.157], [3.804, 0.612, 15.26], [6.398, 1.581, 18.423], [10.428, 3.351, 18.233], [9.256, 10.945, 15.955], [1.456, 2.003, 13.564], [3.878, 3.229, 15.752], [2.374, 5.1, 20.278]]}, "run_times": ["melt and quench of 2 cells with the learned potential PET-MAD, 64 runs (161 atoms): 2,244 to 7,553 s each on 4 vCPUs (AMD EPYC, Intel Xeon).", "r²SCAN relaxation, 122 runs (161 atoms): 326 to 2,683 s each on 16 vCPUs (AMD EPYC, Intel Xeon).", "HSE06 single point, 2 runs (161 atoms): 611 to 837 s each on 16 vCPUs (AMD EPYC)."]}